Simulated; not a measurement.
{"formula": "SrNiRhGe2", "space_group": "I-4m2", "property": "magnetic ground state among collinear orders", "method": {"name": "r²SCAN", "program": "dft", "known_error": "On metals of V to Ni other than oxides and halides in our tests, it told rightly whether a magnet has a net moment or is an antiferromagnet in 82 of 96, made strong magnets' net moments 14% too large on average, and gave moments to 13 of 22 that have no magnetic order. Its competing phases and elements may have used any of our builds. Put on one zero, their energies agreed within 0.13 meV per atom in nine of ten, but about one magnetic run in fifty ended in another state."}, "notes": ["The moments are spins alone, and a site's is that within a sphere whose radius is about 0.4 of its atom's shortest bond.", "Plain r²SCAN's moments in the antiferromagnetic metals that we tested were about right where the measured ones are large, but 1 to 2 μB too high where those are about 2 μB or less. Plain r²SCAN also gives moments, small or large, to many metals that have no magnetic order."], "caution": "Some of these results are doubtful; see the notes after them.", "values": {"magnetic_order": "antiferromagnetic", "kind_of_order_is_decided_in_this_method": false, "net_moment_μB_per_formula_unit": 0.0, "site_moments_μB": {"Ni": [0.37, -0.37], "Rh": [0.19, -0.19]}, "list_of_orders": [{"order": "parallel spins", "energy_meV_per_magnetic_atom": 0}, {"order": "the ground state's order (spins opposed in all of the Ni–Rh pairs at 5.37 Å)", "energy_meV_per_magnetic_atom": 1.5}, {"order": "no moments", "energy_meV_per_magnetic_atom": 3.8}]}, "structure": {"cell": {"a": 4.142, "c": 10.789}, "sites": [["Sr", "2a", 0, 0, 0], ["Ni", "2c", 0, 0.5, 0.25], ["Rh", "2d", 0, 0.5, 0.75], ["Ge", "4e", 0, 0, 0.3657]], "relaxed_in": "r²SCAN", "starting_structure": "a calculated one from the Open Quantum Materials Database"}, "ground_state": {"method": "r²SCAN", "program": "dft", "energy_above_hull_meV_per_atom": 47}, "notes_on_the_results": {"notes": ["By their coarse meshes of k-points, the list's energies can be several meV off.", "The magnetic order is undecided, since the lowest states are too close to rank with confidence. One of them has a net moment of 0.6 μB per formula unit, and the values are for another. Spins are parallel out to 4.14 Å, and opposed in all of the Ni–Rh pairs at 5.39 Å and in none of the Ni–Ni pairs at 5.86 Å. The spins form alternating (001) layers, 5.4 Å apart. DFT often gives a metal weak moments that the real one lacks, so this one's may not be real.", "This is the lowest state found from ten collinear starts. The list's distances and energies, per Ni or Rh atom, are from rougher runs with fewer k-points, on the structure relaxed from parallel spins. With the two compared states relaxed and with the full k-points, this state lies 1.3 meV per Ni or Rh atom below parallel spins."]}}